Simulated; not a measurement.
{"conductor": "TaAs (TaAs type)", "space_group": "I4_1md (109)", "shape": "a free-standing wire along [100]", "atoms_in_the_bare_cut's_repeat": "Ta5As5", "nominal_diameter_nm_at_r²SCAN's_lattice": 0.8, "series": ["The wires of TaAs (TaAs type) along [100]", "Conductors' bare wires of about 0.8 nm in diameter"], "about": "The ballistic conductance counts the channels that are open along the current, with the atoms at rest. It's the most that this perfect periodic structure could pass, with ideal contacts, and isn't a resistivity: a real line conducts far less once it's longer than a mean free path, and roughness can scatter its surface's states most.", "method": "Plane-wave PAW DFT in VASP, in r²SCAN, PBEsol, RPBE and PBEsol+SOC, at 450 eV, with the datasets As and Ta_pv, about 11 Å of vacuum and no dipole correction. The structure is r²SCAN's, and in PBEsol and RPBE it's scaled evenly to that method's own bulk volume, without being relaxed again. PBEsol+SOC adds spin–orbit coupling to PBEsol's converged potential, without further self-consistency. The self-consistent run, which gives the work function, has a Gaussian smearing of 0.06 eV, and k-points that span 60 Å or more. In its fixed potential we took the bands and their slopes at 104 k-points in r²SCAN, on a mesh that is 10 times as fine near the Fermi level. Our own script then continued each level linearly across its cell of that mesh, found the chemical potential at 300 K, and averaged the number of open channels over the electrons' energies. The bulk's values are calculated likewise, along the same direction, with our tests' finer mesh and shorter step, which may still leave them a few per cent too high. The nominal diameter and cross-section are those of a cylinder that holds the conductor's atoms at the bulk's mean volume for an atom. The excess energy is at 0 K, over as much of the bulk crystal as its atoms make. 1 fΩ m² is 10⁻¹⁵ Ω m², and one quantum is 77.5 µS.", "structure_found_by": "Of the round cuts of about this diameter through the crystal, we took the one that breaks the fewest bonds for its girth and keeps near the formula, by a count of bonds and not by DFT. It keeps r²SCAN's bulk lattice along its axis, in the shortest repeat. PBEsol relaxed all its atoms, both as cut and from a shaken start with no symmetry. The shaken one ended no lower, to within 5 meV, so r²SCAN then relaxed the other. Longer repeats and other packings weren't searched, so it needn't be the lowest form, and a real wire might reconstruct or break up. r²SCAN's relaxation has 0.1 eV of smearing, and k-points that span 40 Å or more. With those it also tried a start with parallel moments and one with mixed signs. No moment of 0.1 μB stayed that lowers the cell by 3 meV, so the final runs start with no spin. r²SCAN was also searched again with its final run's settings, from parallel and mixed moments, and the lowest settled state is taken if it's over 3 meV lower, in that method alone and with no further relaxation.", "tests": "Our sums gave free electrons' exact conductance within 1% in one, two and three dimensions, but they can miscount at a node or a small gap, usually upwards, unless the mesh there is very fine. Several metals' bulk conductances are within about 1% of those that a second code, our DFT code, gave by another method, and CoSi's and CuAl2's within 3%. A finer mesh moved most tested bulks' by at most about 1%. In six wires, of Cu, Ru, Mo, NiAl, CoSi and NbAs, a cutoff of 600 eV, 5 Å more vacuum or denser k-points in the self-consistent run moved r²SCAN's conductance by at most 1.3%, its excess energy by 0.2% and its work function by 0.09 eV (2%). Two other settings matter more. ", "lab_check": "The conductance hasn't been checked against measurements. The work functions missed our check, on 24 clean faces of ten elements, in films of 1.5 nm or more, against Derry, Kern and Worth's recommended values (as arXiv:1902.07811 quotes them). On average r²SCAN's were 0.28 eV (5.9%) off, PBEsol's 0.20 eV (4.2%) and RPBE's 0.41 eV (8.7%), mostly too low, where our mark was 5%. Their changes between faces were 38 to 43% off, against a mark of 35%, though about 89% had the right sign.", "doubts": ["Some of these results are doubtful; see the notes after them."], "results": {"r²SCAN": {"ballistic_conductance_along": {"[100]": {"in_quanta_of_2e2_over_h": 2.04, "per_area_of_the_cross_section_per_fOhm_m2": 0.314, "the_bulk's_per_fOhm_m2": 0.0381, "over_the_bulk's": 8.23, "quanta_with_the_chemical_potential_shifted_by_eV": {"-0.2": 2.1, "-0.1": 2.0, "+0.1": 3.02, "+0.2": 3.95}, "conductivity_over_the_bulk's_if_all_states_had_one_lifetime": 9.75}}, "density_of_states_at_the_chemical_potential_per_eV_and_atom_of_the_conductor": 0.16, "the_bulk's_density_of_states": 0.0314, "work_function_eV": 4.05, "excess_energy_eV_per_atom": 0.863, "excess_energy_per_nominal_surface_J_m2": 1.59}, "PBEsol": {"lengths_scaled_by": 0.994, "ballistic_conductance_along": {"[100]": {"in_quanta_of_2e2_over_h": 2.04, "per_area_of_the_cross_section_per_fOhm_m2": 0.316, "the_bulk's_per_fOhm_m2": 0.0376, "over_the_bulk's": 8.41, "quanta_with_the_chemical_potential_shifted_by_eV": {"-0.2": 2.33, "-0.1": 2.01, "+0.1": 2.92, "+0.2": 3.95}, "conductivity_over_the_bulk's_if_all_states_had_one_lifetime": 10.3}}, "density_of_states_at_the_chemical_potential_per_eV_and_atom_of_the_conductor": 0.154, "the_bulk's_density_of_states": 0.0321, "work_function_eV": 4.17, "excess_energy_eV_per_atom": 0.943, "excess_energy_per_nominal_surface_J_m2": 1.76}, "RPBE": {"lengths_scaled_by": 1.0099, "ballistic_conductance_along": {"[100]": {"in_quanta_of_2e2_over_h": 2.07, "per_area_of_the_cross_section_per_fOhm_m2": 0.312, "the_bulk's_per_fOhm_m2": 0.0378, "over_the_bulk's": 8.26, "quanta_with_the_chemical_potential_shifted_by_eV": {"-0.2": 2.44, "-0.1": 2.01, "+0.1": 3.28, "+0.2": 3.92}, "conductivity_over_the_bulk's_if_all_states_had_one_lifetime": 9.92}}, "density_of_states_at_the_chemical_potential_per_eV_and_atom_of_the_conductor": 0.186, "the_bulk's_density_of_states": 0.0355, "work_function_eV": 3.95, "excess_energy_eV_per_atom": 0.701, "excess_energy_per_nominal_surface_J_m2": 1.27}, "PBEsol+SOC": {"lengths_scaled_by": 0.994, "ballistic_conductance_along": {"[100]": {"in_quanta_of_2e2_over_h": 2.02, "per_area_of_the_cross_section_per_fOhm_m2": 0.313, "the_bulk's_per_fOhm_m2": 0.0291, "over_the_bulk's": 10.8, "quanta_with_the_chemical_potential_shifted_by_eV": {"-0.2": 2.38, "-0.1": 2.0, "+0.1": 2.55, "+0.2": 3.87}, "conductivity_over_the_bulk's_if_all_states_had_one_lifetime": 17.4}}, "density_of_states_at_the_chemical_potential_per_eV_and_atom_of_the_conductor": 0.158, "the_bulk's_density_of_states": 0.038}}, "agreement_on_the_conductance_per_area": {"[100]": {"range_across_methods_as_percent_of_their_mean": 1, "it_is": "above the bulk's in every method"}}, "inside_the_wire": {"about": "In r²SCAN. The shares of the conductance along [100] weigh each state by its projections on the atoms' spheres, which favour d orbitals.", "a_bond_joins_atoms_of_the_ideal_cut_within_A": 3.13, "percent_of_the_bulk's_bonds_lost": 27, "mean_change_in_a_bond's_length_percent": 0.9, "widest_distance_across_between_nuclei_A": 7.8, "percent_of_atoms_that_lost_a_bond": 80, "percent_of_the_conductance_on_those": 83}, "structure_in_r²SCAN": {"repeat_A": [[3.4446, 0.0, 0.0]], "currents'_directions": {"[100]": [1.0, 0.0, 0.0]}, "atoms_A": [["As", 1.722, 4.55, 6.501], ["Ta", 0.0, 4.55, 8.548], ["Ta", 0.0, 6.547, 6.391], ["As", 1.722, 6.131, 9.943], ["Ta", 0.0, 2.552, 6.391], ["As", 1.722, 2.969, 9.943], ["As", 1.722, 8.446, 6.871], ["Ta", 0.0, 7.56, 8.675], ["As", 1.722, 0.654, 6.871], ["Ta", 0.0, 1.54, 8.675]]}, "notes_on_the_results": {"doubts": ["In RPBE the conductance changes by over half within 0.1 eV of the chemical potential, so a small error in the levels would move it much."]}, "run_times": ["r²SCAN relaxation of a bulk crystal, in VASP, 2 runs (4 atoms): 40 to 210 s each on 16 vCPUs (AMD EPYC, Intel Xeon).", "r²SCAN bands of a bulk crystal, in VASP (4 atoms): 4,502 s on 32 vCPUs (Intel Xeon).", "PBEsol relaxation of a bulk crystal, in VASP, 2 runs (4 atoms): 20 to 116 s each on 16 vCPUs (AMD EPYC).", "PBEsol bands of a bulk crystal, in VASP (4 atoms): 2,964 s on 32 vCPUs (AMD EPYC).", "RPBE relaxation of a bulk crystal, in VASP, 2 runs (4 atoms): 23 to 119 s each on 16 vCPUs (AMD EPYC).", "RPBE bands of a bulk crystal, in VASP (4 atoms): 3,345 s on 32 vCPUs (AMD EPYC).", "PBEsol bands with spin–orbit coupling of a bulk crystal, in VASP (4 atoms): 20,873 s on 32 vCPUs (Intel Xeon).", "PBEsol relaxation of a wire, in VASP, 2 runs (10 atoms): 344 to 469 s each on 16 vCPUs (AMD EPYC, Intel Xeon).", "r²SCAN relaxation of a wire, in VASP (10 atoms): 256 s on 16 vCPUs (AMD EPYC).", "r²SCAN single point of a wire, in VASP, 4 runs (10 atoms): 258 to 726 s each on 16 vCPUs (AMD EPYC, Intel Xeon).", "r²SCAN bands of a wire, in VASP (10 atoms): 697 s on 16 vCPUs (Intel Xeon).", "r²SCAN single point of a bulk crystal, in VASP (4 atoms): 220 s on 16 vCPUs (AMD EPYC).", "PBEsol bands of a wire, in VASP (10 atoms): 613 s on 16 vCPUs (Intel Xeon).", "PBEsol single point of a bulk crystal, in VASP (4 atoms): 96 s on 16 vCPUs (Intel Xeon).", "RPBE bands of a wire, in VASP (10 atoms): 547 s on 16 vCPUs (AMD EPYC).", "RPBE single point of a bulk crystal, in VASP (4 atoms): 68 s on 16 vCPUs (AMD EPYC).", "PBEsol bands with spin–orbit coupling of a wire, in VASP (10 atoms): 1,134 s on 16 vCPUs (AMD EPYC)."]}